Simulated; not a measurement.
{"material": "GaN/In₀.₁₂₅Al₀.₇₅Ga₀.₁₂₅N on GaN(0001)", "family": "junctions of wurtzite nitrides and oxides", "design": {"substrate": "GaN", "face": "0001", "first": "GaN", "second": "In0.125Al0.75Ga0.125N"}, "junction": "GaN/In₀.₁₂₅Al₀.₇₅Ga₀.₁₂₅N on GaN(0001)", "substrate": "GaN", "face": "0001", "method": "VASP. Each layer is strained to the substrate's lattice and relaxed in r²SCAN+rVV10. Its band edges are HSE06's, plus the shift that spin–orbit coupling gives the valence edge in r²SCAN. A superlattice of the two, relaxed in r²SCAN, lines them up. An alloy's conduction edge is the centre of its lowest unfolded valley.", "check_against_measurements": {"summary": "Against ten measured wurtzite junctions, all with GaN or ZnO as one side, changes in the barrier for holes were worse than predicting none. That comes from ScAlN on GaN, which missed a second-hand value (Jin et al., 2020, as quoted by Lonergan et al., 2026) by 0.79 eV. Our DFT code gives the same barrier within 0.01, and the cause is unchecked. Scandium was left out of these rules after that was seen. The other nine missed by 0.07 on average, where their measured barriers average only 0.11 and none is over 0.25, so they miss the bar too. Of four barriers for electrons, two came out at about half the measured value, and one at over twice it. Larger barriers are unchecked, and the gaps weren't scored.", "properties": {"barrier for electrons": {"bar": "missed, with only four measured junctions against the six needed, which were 0.18 eV off on barriers that average 0.33", "least_change_taken_as_resolved": "0.35 eV"}, "barrier for holes": {"bar": "missed, with an error in a change of 0.25 eV, or 0.09 without one junction with scandium, where predicting no change has 0.17 and the bar is half of that", "least_change_taken_as_resolved": "0.35 eV"}}, "failed": {"barrier for holes, counting one junction with scandium, which was then left out of the family": "an error in a change of 0.25 eV, against a bar of 0.09 and 0.17 for predicting no change"}}, "limits": "The atoms are at rest and the interfaces abrupt. Each layer is taken as coherent and uniform, whether or not it could be grown so. This method's gaps are mostly too small, by up to about 0.3 eV in cubic III–V compounds, 0.5 in cubic II–VI ones and 0.9 in ZnO, so it can close a narrow gap that is really open. On this polar face the layers' polarisation gives them fields. The barriers are the steps at the interfaces, without those. An alloy's small cell can split its top valence bands without any strain, which lifts its valence edge. The small cell also mixes the valleys, so the conduction edge can lie 0.3 eV above the cell's lowest level, and is then uncertain by about 0.1. The line-up is the mean over two cuts of the alloy's cell, of which the first is shown.", "definition": "A barrier is the step in energy that a carrier meets in passing from the first layer into the second, as the mean of the superlattice's two interfaces. For electrons it is the second layer's conduction edge less the first's, and for holes the first layer's valence edge less the second's.", "barriers_eV": {"HSE06": {"electrons": 0.494, "holes": 0.365}, "HSE06 with spin–orbit coupling": {"electrons": 0.494, "holes": 0.368}}, "alignment_as_calculated": "of type I, with both carriers in the first layer", "fields_along_0001_in_the_superlattices_layers_MV_per_cm": [-2.4, 3.0], "first_layer": {"material": "GaN", "cell": "four atoms", "unstrained_a_by_Vegards_law_A": 3.182, "mean_strain_in_plane_percent": 0.0, "strain_along_growth_axis_percent": -0.0, "mean_tensile_stress_in_plane_GPa": 0.0, "mean_bond_lengths_A": {"Ga–N": 1.947}, "band_gap_eV": {"HSE06": 3.224, "HSE06 with spin–orbit coupling": 3.223}, "HSE06_valleys_above_conduction_edge_eV": {"Γ": [-0.0], "U": [2.18, 2.18, 2.18], "K": [3.11], "M": [3.15, 3.15, 3.15]}, "r2SCAN_splitting_of_top_two_valence_bands_eV": 0.004, "structure_before_relaxing": {"cell_A": [[3.182, 0.0, 0.0], [-1.591, 2.756, 0.0], [0.0, 0.0, 5.181]], "symbols": ["Ga", "N", "Ga", "N"], "positions_A": [[0.0, 1.837, 1.295], [0.0, 1.837, 3.238], [1.591, 0.919, 3.886], [1.591, 0.919, 0.648]]}, "structure_after_relaxing": {"cell_A": [[3.182, 0.0, 0.0], [-1.591, 2.756, 0.0], [0.0, 0.0, 5.181]], "symbols": ["Ga", "N", "Ga", "N"], "positions_A": [[0.0, 1.837, 1.291], [0.0, 1.837, 3.243], [1.591, 0.919, 3.881], [1.591, 0.919, 0.652]]}}, "second_layer": {"material": "In0.125Al0.75Ga0.125N", "cell": "one special quasirandom structure of 32 atoms", "unstrained_a_by_Vegards_law_A": 3.167, "mean_strain_in_plane_percent": 0.47, "strain_along_growth_axis_percent": -0.08, "mean_tensile_stress_in_plane_GPa": 2.3, "mean_bond_lengths_A": {"Al–N": 1.907, "Ga–N": 1.958, "In–N": 2.098}, "band_gap_eV": {"HSE06": 4.083, "HSE06 with spin–orbit coupling": 4.084}, "HSE06_valleys_above_conduction_edge_eV": {"Γ": [0.0], "U": [1.59, 1.61, 1.58], "K": [2.04], "M": [2.38, 2.4, 2.32]}, "r2SCAN_splitting_of_top_two_valence_bands_by_strain_and_the_cells_low_symmetry_eV": 0.074, "structure_before_relaxing": {"cell_A": [[6.364, 0.0, 0.0], [-3.182, 5.511, 0.0], [0.0, 0.0, 10.149]], "symbols": ["In", "N", "Al", "N", "Al", "N", "Ga", "N", "Al", "N", "In", "N", "Al", "N", "Al", "N", "Ga", "N", "Al", "N", "Al", "N", "Al", "N", "Al", "N", "Al", "N", "Al", "N", "Al", "N"], "positions_A": [[0.0, 1.837, 1.269], [0.0, 1.837, 3.172], [1.591, 0.919, 3.806], [1.591, 0.919, 0.634], [0.0, 1.837, 6.343], [0.0, 1.837, 8.246], [1.591, 0.919, 8.881], [1.591, 0.919, 5.709], [-1.591, 4.593, 1.269], [-1.591, 4.593, 3.172], [0.0, 3.674, 3.806], [0.0, 3.674, 0.634], [-1.591, 4.593, 6.343], [-1.591, 4.593, 8.246], [0.0, 3.674, 8.881], [0.0, 3.674, 5.709], [3.182, 1.837, 1.269], [3.182, 1.837, 3.172], [4.773, 0.919, 3.806], [4.773, 0.919, 0.634], [3.182, 1.837, 6.343], [3.182, 1.837, 8.246], [4.773, 0.919, 8.881], [4.773, 0.919, 5.709], [1.591, 4.593, 1.269], [1.591, 4.593, 3.172], [3.182, 3.674, 3.806], [3.182, 3.674, 0.634], [1.591, 4.593, 6.343], [1.591, 4.593, 8.246], [3.182, 3.674, 8.881], [3.182, 3.674, 5.709]]}, "structure_after_relaxing": {"cell_A": [[6.364, 0.0, 0.0], [-3.182, 5.511, 0.0], [0.0, 0.0, 10.17]], "symbols": ["In", "N", "Al", "N", "Al", "N", "Ga", "N", "Al", "N", "In", "N", "Al", "N", "Al", "N", "Ga", "N", "Al", "N", "Al", "N", "Al", "N", "Al", "N", "Al", "N", "Al", "N", "Al", "N"], "positions_A": [[-0.011, 1.827, 1.24], [-0.0, 1.696, 3.358], [1.593, 0.898, 3.853], [1.696, 0.836, 0.593], [-0.002, 1.812, 6.378], [-0.035, 1.846, 8.288], [1.616, 0.914, 8.837], [1.599, 0.898, 5.773], [-1.599, 4.601, 1.21], [-1.716, 4.673, 3.114], [0.005, 3.719, 3.847], [-0.002, 3.82, 0.58], [-1.611, 4.586, 6.387], [-1.613, 4.549, 8.266], [-0.001, 3.694, 8.834], [0.003, 3.674, 5.97], [3.188, 1.832, 1.265], [3.185, 1.836, 3.269], [4.773, 0.897, 3.856], [4.664, 0.834, 0.531], [3.185, 1.842, 6.321], [3.218, 1.873, 8.218], [4.75, 0.911, 8.831], [4.766, 0.895, 5.77], [1.596, 4.61, 1.196], [1.719, 4.679, 3.103], [3.181, 3.7, 3.786], [3.181, 3.703, 0.612], [1.612, 4.589, 6.395], [1.611, 4.589, 8.283], [3.181, 3.669, 8.873], [3.18, 3.682, 5.716]]}}, "superlattice_before_relaxing": {"cell_A": [[6.364, 0.0, 0.0], [-3.182, 5.511, 0.0], [0.0, 0.0, 30.798]], "symbols": ["Ga", "N", "Ga", "N", "Ga", "N", "Ga", "N", "Ga", "N", "Ga", "N", "Ga", "N", "Ga", "N", "Ga", "N", "Ga", "N", "Ga", "N", "Ga", "N", "Ga", "N", "Ga", "N", "Ga", "N", "Ga", "N", "Ga", "N", "Ga", "N", "Ga", "N", "Ga", "N", "Ga", "N", "Ga", "N", "Ga", "N", "Ga", "N", "In", "N", "Al", "N", "Al", "N", "Ga", "N", "Al", "N", "In", "N", "Al", "N", "Al", "N", "Ga", "N", "Al", "N", "Al", "N", "Al", "N", "Al", "N", "Al", "N", "Al", "N", "Al", "N", "In", "N", "Al", "N", "Al", "N", "In", "N", "Ga", "N", "Al", "N", "Al", "N", "Al", "N"], "positions_A": [[0.0, 1.837, 1.291], [-0.0, 1.837, 3.243], [1.591, 0.919, 3.881], [1.591, 0.919, 0.652], [0.0, 1.837, 6.471], [-0.0, 1.837, 8.423], [1.591, 0.919, 9.062], [1.591, 0.919, 5.833], [0.0, 1.837, 11.652], [-0.0, 1.837, 13.604], [1.591, 0.919, 14.243], [1.591, 0.919, 11.014], [-1.591, 4.593, 1.291], [-1.591, 4.593, 3.243], [-0.0, 3.674, 3.881], [0.0, 3.674, 0.652], [-1.591, 4.593, 6.471], [-1.591, 4.593, 8.423], [-0.0, 3.674, 9.062], [0.0, 3.674, 5.833], [-1.591, 4.593, 11.652], [-1.591, 4.593, 13.604], [-0.0, 3.674, 14.243], [0.0, 3.674, 11.014], [3.182, 1.837, 1.291], [3.182, 1.837, 3.243], [4.773, 0.919, 3.881], [4.773, 0.919, 0.652], [3.182, 1.837, 6.471], [3.182, 1.837, 8.423], [4.773, 0.919, 9.062], [4.773, 0.919, 5.833], [3.182, 1.837, 11.652], [3.182, 1.837, 13.604], [4.773, 0.919, 14.243], [4.773, 0.919, 11.014], [1.591, 4.593, 1.291], [1.591, 4.593, 3.243], [3.182, 3.674, 3.881], [3.182, 3.674, 0.652], [1.591, 4.593, 6.471], [1.591, 4.593, 8.423], [3.182, 3.674, 9.062], [3.182, 3.674, 5.833], [1.591, 4.593, 11.652], [1.591, 4.593, 13.604], [3.182, 3.674, 14.243], [3.182, 3.674, 11.014], [-0.011, 1.827, 16.782], [-0.0, 1.696, 18.901], [1.593, 0.898, 19.396], [1.696, 0.836, 16.135], [-0.002, 1.812, 21.921], [-0.035, 1.846, 23.831], [1.616, 0.914, 24.379], [1.599, 0.898, 21.316], [-1.599, 4.601, 16.753], [-1.716, 4.673, 18.657], [0.005, 3.719, 19.39], [-0.002, 3.82, 16.123], [-1.611, 4.586, 21.929], [-1.613, 4.549, 23.809], [-0.001, 3.694, 24.376], [0.003, 3.674, 21.512], [3.188, 1.832, 16.807], [3.185, 1.836, 18.812], [4.773, 0.897, 19.398], [4.664, 0.834, 16.074], [3.185, 1.842, 21.863], [3.218, 1.873, 23.761], [4.75, 0.911, 24.373], [4.766, 0.895, 21.312], [1.596, 4.61, 16.739], [1.719, 4.679, 18.645], [3.181, 3.7, 19.328], [3.181, 3.703, 16.155], [1.612, 4.589, 21.938], [1.611, 4.589, 23.825], [3.181, 3.669, 24.415], [3.18, 3.682, 21.258], [-0.011, 1.827, 26.953], [-0.0, 1.696, 29.071], [1.593, 0.898, 29.566], [1.696, 0.836, 26.305], [-1.599, 4.601, 26.923], [-1.716, 4.673, 28.827], [0.005, 3.719, 29.56], [-0.002, 3.82, 26.293], [3.188, 1.832, 26.977], [3.185, 1.836, 28.982], [4.773, 0.897, 29.568], [4.664, 0.834, 26.244], [1.596, 4.61, 26.909], [1.719, 4.679, 28.815], [3.181, 3.7, 29.499], [3.181, 3.703, 26.325]]}, "superlattice_after_relaxing": {"cell_A": [[6.364, 0.0, 0.0], [-3.182, 5.511, 0.0], [0.0, 0.0, 30.798]], "symbols": ["Ga", "N", "Ga", "N", "Ga", "N", "Ga", "N", "Ga", "N", "Ga", "N", "Ga", "N", "Ga", "N", "Ga", "N", "Ga", "N", "Ga", "N", "Ga", "N", "Ga", "N", "Ga", "N", "Ga", "N", "Ga", "N", "Ga", "N", "Ga", "N", "Ga", "N", "Ga", "N", "Ga", "N", "Ga", "N", "Ga", "N", "Ga", "N", "In", "N", "Al", "N", "Al", "N", "Ga", "N", "Al", "N", "In", "N", "Al", "N", "Al", "N", "Ga", "N", "Al", "N", "Al", "N", "Al", "N", "Al", "N", "Al", "N", "Al", "N", "Al", "N", "In", "N", "Al", "N", "Al", "N", "In", "N", "Ga", "N", "Al", "N", "Al", "N", "Al", "N"], "positions_A": [[-0.001, 1.785, 1.304], [-0.001, 1.806, 3.26], [1.593, 0.908, 3.895], [1.602, 0.886, 0.628], [-0.001, 1.832, 6.466], [-0.001, 1.838, 8.419], [1.587, 0.92, 9.052], [1.593, 0.913, 5.845], [-0.0, 1.85, 11.65], [0.0, 1.858, 13.619], [1.614, 0.925, 14.196], [1.586, 0.928, 11.007], [-1.617, 4.582, 1.333], [-1.607, 4.583, 3.277], [-0.001, 3.655, 3.864], [-0.001, 3.658, 0.851], [-1.588, 4.585, 6.467], [-1.589, 4.594, 8.42], [-0.001, 3.674, 9.05], [-0.001, 3.665, 5.827], [-1.593, 4.598, 11.626], [-1.595, 4.6, 13.574], [0.0, 3.714, 14.229], [-0.0, 3.68, 11.003], [3.18, 1.826, 1.272], [3.181, 1.827, 3.238], [4.769, 0.908, 3.895], [4.76, 0.885, 0.631], [3.181, 1.828, 6.479], [3.181, 1.835, 8.429], [4.775, 0.919, 9.052], [4.769, 0.913, 5.845], [3.182, 1.852, 11.617], [3.182, 1.864, 13.563], [4.751, 0.926, 14.196], [4.777, 0.928, 11.007], [1.615, 4.582, 1.335], [1.605, 4.583, 3.278], [3.181, 3.654, 3.906], [3.18, 3.666, 0.591], [1.585, 4.585, 6.466], [1.588, 4.594, 8.42], [3.181, 3.677, 9.041], [3.181, 3.663, 5.853], [1.593, 4.598, 11.626], [1.596, 4.6, 13.575], [3.183, 3.687, 14.228], [3.182, 3.685, 10.99], [0.001, 1.83, 16.812], [0.002, 1.705, 18.922], [1.594, 0.909, 19.42], [1.697, 0.842, 16.125], [-0.002, 1.817, 21.929], [-0.035, 1.848, 23.827], [1.616, 0.915, 24.375], [1.601, 0.904, 21.326], [-1.6, 4.621, 16.786], [-1.718, 4.688, 18.678], [0.003, 3.728, 19.406], [0.001, 3.834, 16.195], [-1.61, 4.591, 21.937], [-1.613, 4.551, 23.804], [-0.0, 3.698, 24.372], [0.004, 3.679, 21.518], [3.183, 1.841, 16.828], [3.183, 1.844, 18.826], [4.774, 0.908, 19.417], [4.669, 0.842, 16.125], [3.186, 1.847, 21.874], [3.219, 1.876, 23.759], [4.751, 0.911, 24.368], [4.766, 0.902, 21.319], [1.602, 4.621, 16.784], [1.721, 4.688, 18.675], [3.183, 3.708, 19.35], [3.183, 3.719, 16.201], [1.613, 4.594, 21.942], [1.613, 4.592, 23.818], [3.181, 3.672, 24.41], [3.182, 3.686, 21.266], [-0.011, 1.828, 26.932], [-0.002, 1.69, 29.038], [1.594, 0.89, 29.524], [1.696, 0.833, 26.29], [-1.599, 4.599, 26.906], [-1.715, 4.663, 28.799], [0.003, 3.709, 29.544], [-0.002, 3.821, 26.274], [3.189, 1.831, 26.958], [3.185, 1.83, 28.946], [4.77, 0.891, 29.53], [4.664, 0.832, 26.228], [1.596, 4.608, 26.894], [1.716, 4.668, 28.791], [3.181, 3.69, 29.466], [3.181, 3.702, 26.308]]}, "run_times": ["r²SCAN+rVV10 relaxation of a strained layer in VASP, 2 runs (4 to 32 atoms): 84 to 2,265 s each on 16 vCPUs (Intel Xeon).", "r²SCAN and HSE06 levels of a strained layer in VASP, 2 runs (4 to 32 atoms): 319 to 866 s each on 16 vCPUs (AMD EPYC, Intel Xeon).", "r²SCAN levels of a strained layer, without and with spin–orbit coupling, in VASP, 2 runs (4 to 32 atoms): 88 to 656 s each on 16 vCPUs (AMD EPYC, Intel Xeon).", "r²SCAN relaxation of the superlattice in VASP, 2 runs (96 atoms): 3,157 to 4,758 s each on 60 vCPUs (AMD EPYC)."]}